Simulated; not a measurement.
{"material": "β-Al₀.₂₅Ga₁.₇₅O₃/β-Ga₂O₃ on β-In₀.₂₅Ga₁.₇₅O₃(−201)", "family": "junctions of β-Ga₂O₃'s alloys", "design": {"substrate": "beta-In0.25Ga1.75O3", "face": "-201", "first": "beta-Al0.25Ga1.75O3", "second": "beta-Ga2O3"}, "junction": "β-Al₀.₂₅Ga₁.₇₅O₃/β-Ga₂O₃ on β-In₀.₂₅Ga₁.₇₅O₃(−201)", "structure": "β-gallia", "substrate": "β-In₀.₂₅Ga₁.₇₅O₃", "face": "(−201)", "method": {"program": "dft", "version": "0.2.0 for most permittivities and relaxations of superlattices", "settings": "PAW at 520 eV. Each layer is relaxed in r²SCAN as a strained bulk crystal. Its band edges are those of a dielectric-dependent hybrid, which is PBE0 with its share of exact exchange set once to the inverse of the layer's electronic permittivity in r²SCAN. r²SCAN adds the shifts from a finer k-mesh and from spin–orbit coupling. The potentials at the atoms of an r²SCAN superlattice line up the two layers, whose middles are held while the interfaces relax, and the barriers are the mean of its two interfaces'."}, "check_against_measurements": {"summary": "The barrier for electrons was compared with 10 measured junctions of β-(Al,Ga)₂O₃ on β-Ga₂O₃ (Bhuiyan et al., 2020, 2021 and 2023; Wakabayashi et al., 2018), each a valence offset from photoemission plus measured gaps, with up to 52% Al, which was rounded to eighths. Its mean error was 0.07 eV in a value and 0.12 eV in a change between two junctions, but nine of the ten come from one laboratory and are uncertain by 0.15 to 0.2 eV, and four are on (100), which isn't offered here since its calculated value depends by up to 0.2 eV on where the alloy's cell is cut. The barrier for holes, on which the type of alignment rests, failed its check, and the face's effect, alloys with In or more Al, other substrates and the gaps are unchecked.", "properties": {"barrier for electrons": {"bar": "met", "least_change_taken_as_resolved": "0.2 eV"}}, "failed": {"barrier for holes": "an error in a change of 0.133 eV, against a bar of 0.06 and 0.125 for predicting no change"}}, "warnings": "An alloy is one small ordered cell, the interfaces are undoped, and the atoms don't vibrate. Whether a layer could be grown, or would relax its strain, separate or take another structure, is untested.", "definitions": "The barrier for electrons is the second layer's conduction edge less the first's, and that for holes is the first's valence edge less the second's. Of the four methods, the last is the result, and the only one that the check against measurements speaks of. The substrate only sets the lattice in the plane. Strain is positive under tension, against a lattice that in an alloy is interpolated linearly between calculated ones.", "barriers_from_the_first_layer_into_the_second_eV": {"r²SCAN": {"electrons": -0.152, "holes": 0.053}, "HSE06": {"electrons": -0.138, "holes": 0.05}, "dielectric-dependent hybrid": {"electrons": -0.166, "holes": 0.002}, "that hybrid with spin–orbit coupling": {"electrons": -0.166, "holes": 0.002}}, "calculated_alignment": "between straddling and staggered, as one barrier is under 0.1 eV", "layers": [{"material": "β-Al₀.₂₅Ga₁.₇₅O₃", "is_an_ordered_model_of_an_alloy": true, "strains_along_the_cell_vectors_in_the_plane_percent": [2.24, 2.08], "principal_strains_in_the_plane_percent": [2.08, 2.24], "strain_along_the_growth_percent": -1.63, "mean_bonds_A": {"Al–O": 1.966, "Ga–O": 2.016, "Ga–O in tetrahedra": 1.855}, "electronic_permittivity_r2scan": 3.71, "share_of_exact_exchange": 0.269, "orbitals_of_the_edges_r2scan": {"valence": {"O 2p": 0.985, "Ga 3d": 0.01}, "conduction": {"O 2s": 0.308, "O 2p": 0.027, "Al 3s": 0.042, "Ga 4s": 0.615, "Ga 4p": 0.008}}, "gap_eV": {"r²SCAN": 2.918, "HSE06": 4.049, "dielectric-dependent hybrid": 4.966, "that hybrid with spin–orbit coupling": 4.966}, "structure_before_relaxing_A": {"symbols": ["O", "O", "O", "O", "O", "O", "O", "O", "O", "O", "O", "O", "Al", "Ga", "Ga", "Ga", "Ga", "Ga", "Ga", "Ga"], "cell": [[14.995654, 0.0, 0.0], [0.0, 3.086, 0.0], [3.36898, 0.0, 4.611798]], "positions": [[3.325317, 0.0, 1.00076], [10.823144, 1.543, 1.00076], [13.262546, 0.0, 1.014595], [5.76472, 1.543, 1.014595], [8.330624, 0.0, 1.222126], [15.828451, 1.543, 1.222126], [10.03401, 0.0, 3.389671], [2.536183, 1.543, 3.389671], [5.102087, 0.0, 3.597202], [12.599914, 1.543, 3.597202], [15.039317, 0.0, 3.611037], [7.54149, 1.543, 3.611037], [5.118736, 0.0, 0.027671], [12.616563, 1.543, 0.027671], [13.245897, 0.0, 4.584127], [5.748071, 1.543, 4.584127], [14.943102, 0.0, 1.775542], [7.445275, 1.543, 1.775542], [3.421531, 0.0, 2.836256], [10.919358, 1.543, 2.836256]]}, "structure_after_relaxing_A": {"symbols": ["O", "O", "O", "O", "O", "O", "O", "O", "O", "O", "O", "O", "Al", "Ga", "Ga", "Ga", "Ga", "Ga", "Ga", "Ga"], "cell": [[14.995654, 0.0, 0.0], [0.0, 3.086, 0.0], [3.483395, 0.0, 4.595321]], "positions": [[3.441729, 0.0, 0.986195], [10.849227, 1.543, 1.012983], [13.326926, 0.0, 0.986589], [5.795755, 1.543, 0.937655], [8.333506, -0.0, 1.206762], [15.888359, 1.543, 1.202698], [10.053067, -0.0, 3.422843], [2.636675, 1.543, 3.38469], [5.200183, 0.0, 3.598751], [12.627619, 1.543, 3.605056], [15.104461, -0.0, 3.596792], [7.65365, 1.543, 3.606174], [5.11714, -0.0, 0.016343], [12.613186, 1.543, 0.024163], [13.336244, -0.0, 4.579229], [5.902796, 1.543, 4.577159], [15.011418, -0.0, 1.729895], [7.459471, 1.543, 1.738407], [3.511339, 0.0, 2.856285], [10.927734, 1.543, 2.884545]]}}, {"material": "β-Ga₂O₃", "is_an_ordered_model_of_an_alloy": false, "strains_along_the_cell_vectors_in_the_plane_percent": [1.76, 1.55], "principal_strains_in_the_plane_percent": [1.55, 1.76], "strain_along_the_growth_percent": -1.29, "mean_bonds_A": {"Ga–O": 2.013, "Ga–O in tetrahedra": 1.853}, "electronic_permittivity_r2scan": 3.81, "share_of_exact_exchange": 0.262, "orbitals_of_the_edges_r2scan": {"valence": {"O 2p": 0.985, "Ga 3d": 0.011}, "conduction": {"O 2s": 0.313, "O 2p": 0.01, "Ga 4s": 0.669, "Ga 4p": 0.008}}, "gap_eV": {"r²SCAN": 2.819, "HSE06": 3.961, "dielectric-dependent hybrid": 4.802, "that hybrid with spin–orbit coupling": 4.803}, "structure_before_relaxing_A": {"symbols": ["O", "O", "O", "O", "O", "O", "O", "O", "O", "O", "O", "O", "Ga", "Ga", "Ga", "Ga", "Ga", "Ga", "Ga", "Ga"], "cell": [[14.995654, 0.0, 0.0], [0.0, 3.086, 0.0], [3.393107, 0.0, 4.644828]], "positions": [[3.330552, 0.0, 1.007928], [10.828379, 1.543, 1.007928], [13.267854, 0.0, 1.021862], [5.770027, 1.543, 1.021862], [8.337018, 0.0, 1.230879], [15.834844, 1.543, 1.230879], [10.051743, 0.0, 3.413949], [2.553916, 1.543, 3.413949], [5.120906, 0.0, 3.622966], [12.618733, 1.543, 3.622966], [15.058208, 0.0, 3.636901], [7.560381, 1.543, 3.636901], [5.118881, 0.0, 0.027869], [12.616708, 1.543, 0.027869], [13.269879, 0.0, 4.616959], [5.772053, 1.543, 4.616959], [14.952391, 0.0, 1.788259], [7.454564, 1.543, 1.788259], [3.436369, 0.0, 2.856569], [10.934196, 1.543, 2.856569]]}, "structure_after_relaxing_A": {"symbols": ["O", "O", "O", "O", "O", "O", "O", "O", "O", "O", "O", "O", "Ga", "Ga", "Ga", "Ga", "Ga", "Ga", "Ga", "Ga"], "cell": [[14.995654, 0.0, 0.0], [0.0, 3.086, 0.0], [3.475483, 0.0, 4.630148]], "positions": [[3.365695, 0.0, 1.008698], [10.863522, 1.543, 1.008698], [13.313495, 0.0, 0.99753], [5.815668, 1.543, 0.99753], [8.360645, 0.0, 1.215823], [15.858472, 1.543, 1.215823], [10.110492, 0.0, 3.414325], [2.612665, 1.543, 3.414325], [5.157642, 0.0, 3.632618], [12.655469, 1.543, 3.632618], [15.105442, 0.0, 3.62145], [7.607615, 1.543, 3.62145], [5.119577, 0.0, 0.018166], [12.617404, 1.543, 0.018166], [13.351559, 0.0, 4.611982], [5.853733, 1.543, 4.611982], [14.993306, 0.0, 1.753354], [7.49548, 1.543, 1.753354], [3.47783, 0.0, 2.876794], [10.975657, 1.543, 2.876794]]}}], "superlattice": {"thicknesses_A": {"β-Al₀.₂₅Ga₁.₇₅O₃": 13.8, "β-Ga₂O₃": 13.9}, "atoms_held": [1, 4, 7, 10, 13, 16, 19, 22, 25, 28, 31, 34, 37, 40, 43, 46, 49, 52, 55, 58, 61, 64, 67, 70, 73, 76, 79, 82, 85, 88, 91, 94, 97, 100, 103, 106, 109, 112, 115, 118], "structure_before_relaxing_A": {"symbols": ["O", "O", "O", "O", "O", "O", "O", "O", "O", "O", "O", "O", "O", "O", "O", "O", "O", "O", "O", "O", "O", "O", "O", "O", "O", "O", "O", "O", "O", "O", "O", "O", "O", "O", "O", "O", "Al", "Al", "Al", "Ga", "Ga", "Ga", "Ga", "Ga", "Ga", "Ga", "Ga", "Ga", "Ga", "Ga", "Ga", "Ga", "Ga", "Ga", "Ga", "Ga", "Ga", "Ga", "Ga", "Ga", "O", "O", "O", "O", "O", "O", "O", "O", "O", "O", "O", "O", "O", "O", "O", "O", "O", "O", "O", "O", "O", "O", "O", "O", "O", "O", "O", "O", "O", "O", "O", "O", "O", "O", "O", "O", "Ga", "Ga", "Ga", "Ga", "Ga", "Ga", "Ga", "Ga", "Ga", "Ga", "Ga", "Ga", "Ga", "Ga", "Ga", "Ga", "Ga", "Ga", "Ga", "Ga", "Ga", "Ga", "Ga", "Ga"], "cell": [[14.995654, 0.0, 0.0], [0.0, 3.086, 0.0], [5.88098, 0.0, 27.676407]], "positions": [[3.441729, 0.0, 0.986195], [6.925124, 0.0, 5.581516], [10.408519, 0.0, 10.176837], [10.849227, 1.543, 1.012983], [14.332622, 1.543, 5.608304], [2.820363, 1.543, 10.203625], [13.326926, 0.0, 0.986589], [1.814667, 0.0, 5.58191], [5.298062, 0.0, 10.177231], [5.795755, 1.543, 0.937655], [9.27915, 1.543, 5.532976], [12.762545, 1.543, 10.128297], [8.333506, 0.0, 1.206762], [11.816901, 0.0, 5.802083], [15.300296, 0.0, 10.397404], [0.892705, 1.543, 1.202698], [4.3761, 1.543, 5.798019], [7.859495, 1.543, 10.39334], [10.053067, 0.0, 3.422843], [13.536462, 0.0, 8.018164], [17.019857, 0.0, 12.613485], [2.636675, 1.543, 3.38469], [6.12007, 1.543, 7.980011], [9.603465, 1.543, 12.575332], [5.200183, 0.0, 3.598751], [8.683578, 0.0, 8.194072], [12.166973, 0.0, 12.789393], [12.627619, 1.543, 3.605056], [16.111014, 1.543, 8.200377], [4.598755, 1.543, 12.795698], [15.104461, 0.0, 3.596792], [3.592202, 0.0, 8.192113], [7.075597, 0.0, 12.787434], [7.65365, 1.543, 3.606174], [11.137045, 1.543, 8.201495], [14.62044, 1.543, 12.796816], [5.11714, 0.0, 0.016343], [8.600535, 0.0, 4.611664], [12.08393, 0.0, 9.206985], [12.613186, 1.543, 0.024163], [1.100927, 1.543, 4.619484], [4.584322, 1.543, 9.214805], [13.336244, 0.0, 4.579229], [16.819639, 0.0, 9.17455], [5.30738, 0.0, 13.769871], [5.902796, 1.543, 4.577159], [9.386191, 1.543, 9.17248], [12.869586, 1.543, 13.767801], [15.011418, 0.0, 1.729895], [3.499159, 0.0, 6.325216], [6.982554, 0.0, 10.920537], [7.459471, 1.543, 1.738407], [10.942866, 1.543, 6.333728], [14.426261, 1.543, 10.929049], [3.511339, 0.0, 2.856285], [6.994734, 0.0, 7.451606], [10.478129, 0.0, 12.046927], [10.927734, 1.543, 2.884545], [14.411129, 1.543, 7.479866], [2.89887, 1.543, 12.075187], [13.81588, 0.0, 14.794661], [17.291363, 0.0, 19.424809], [5.771192, 0.0, 24.054957], [6.318053, 1.543, 14.794661], [9.793536, 1.543, 19.424809], [13.269019, 1.543, 24.054957], [8.768026, 0.0, 14.783493], [12.243509, 0.0, 19.413641], [15.718992, 0.0, 24.043789], [16.265853, 1.543, 14.783493], [4.745682, 1.543, 19.413641], [8.221165, 1.543, 24.043789], [3.815176, 0.0, 15.001786], [7.290659, 0.0, 19.631934], [10.766142, 0.0, 24.262082], [11.313003, 1.543, 15.001786], [14.788486, 1.543, 19.631934], [18.263969, 1.543, 24.262082], [5.565023, 0.0, 17.200288], [9.040506, 0.0, 21.830436], [12.515989, 0.0, 26.460584], [13.06285, 1.543, 17.200288], [16.538333, 1.543, 21.830436], [20.013816, 1.543, 26.460584], [15.607827, 0.0, 17.418581], [19.08331, 0.0, 22.048729], [7.563139, 0.0, 26.678877], [8.11, 1.543, 17.418581], [11.585483, 1.543, 22.048729], [15.060966, 1.543, 26.678877], [10.559973, 0.0, 17.407413], [14.035456, 0.0, 22.037561], [17.510939, 0.0, 26.667709], [18.0578, 1.543, 17.407413], [6.537629, 1.543, 22.037561], [10.013112, 1.543, 26.667709], [15.569762, 0.0, 13.804129], [4.049591, 0.0, 18.434277], [7.525074, 0.0, 23.064425], [8.071935, 1.543, 13.804129], [11.547418, 1.543, 18.434277], [15.022901, 1.543, 23.064425], [8.80609, 0.0, 18.397945], [12.281573, 0.0, 23.028093], [15.757056, 0.0, 27.658241], [16.303918, 1.543, 18.397945], [19.779401, 1.543, 23.028093], [8.25923, 1.543, 27.658241], [10.447837, 0.0, 15.539317], [13.92332, 0.0, 20.169465], [17.398803, 0.0, 24.799613], [17.945665, 1.543, 15.539317], [6.425494, 1.543, 20.169465], [9.900977, 1.543, 24.799613], [13.928015, 0.0, 16.662757], [17.403498, 0.0, 21.292905], [5.883327, 0.0, 25.923053], [6.430188, 1.543, 16.662757], [9.905671, 1.543, 21.292905], [13.381154, 1.543, 25.923053]]}, "structure_after_relaxing_A": {"symbols": ["O", "O", "O", "O", "O", "O", "O", "O", "O", "O", "O", "O", "O", "O", "O", "O", "O", "O", "O", "O", "O", "O", "O", "O", "O", "O", "O", "O", "O", "O", "O", "O", "O", "O", "O", "O", "Al", "Al", "Al", "Ga", "Ga", "Ga", "Ga", "Ga", "Ga", "Ga", "Ga", "Ga", "Ga", "Ga", "Ga", "Ga", "Ga", "Ga", "Ga", "Ga", "Ga", "Ga", "Ga", "Ga", "O", "O", "O", "O", "O", "O", "O", "O", "O", "O", "O", "O", "O", "O", "O", "O", "O", "O", "O", "O", "O", "O", "O", "O", "O", "O", "O", "O", "O", "O", "O", "O", "O", "O", "O", "O", "Ga", "Ga", "Ga", "Ga", "Ga", "Ga", "Ga", "Ga", "Ga", "Ga", "Ga", "Ga", "Ga", "Ga", "Ga", "Ga", "Ga", "Ga", "Ga", "Ga", "Ga", "Ga", "Ga", "Ga"], "cell": [[14.995654, 0.0, 0.0], [0.0, 3.086, 0.0], [5.88098, 0.0, 27.676407]], "positions": [[3.444372, 0.0, 0.97186], [6.925124, 0.0, 5.581516], [10.405303, -0.0, 10.175629], [10.847851, 1.543, 1.008498], [14.332622, 1.543, 5.608304], [2.827083, 1.543, 10.191847], [13.324974, -0.0, 0.983325], [1.814667, 0.0, 5.58191], [5.29575, -0.0, 10.178521], [5.803237, 1.543, 0.926365], [9.27915, 1.543, 5.532976], [12.758473, 1.543, 10.124383], [8.33575, 0.0, 1.200068], [11.816901, 0.0, 5.802083], [15.302612, -0.0, 10.403294], [0.894416, 1.543, 1.196272], [4.3761, 1.543, 5.798019], [7.85681, 1.543, 10.389704], [10.052262, 0.0, 3.42076], [13.536462, 0.0, 8.018164], [17.079474, 0.0, 12.590529], [2.637239, 1.543, 3.379701], [6.12007, 1.543, 7.980011], [9.594024, 1.543, 12.573097], [5.197353, -0.0, 3.594459], [8.683578, 0.0, 8.194072], [12.141669, -0.0, 12.800755], [12.625709, 1.543, 3.604698], [16.111014, 1.543, 8.200377], [4.632144, 1.543, 12.799385], [15.104337, 0.0, 3.593481], [3.592202, 0.0, 8.192113], [7.087571, 0.0, 12.785895], [7.652826, 1.543, 3.603334], [11.137045, 1.543, 8.201495], [14.571811, 1.543, 12.790636], [5.126156, 0.0, 0.006294], [8.600535, 0.0, 4.611664], [12.081123, -0.0, 9.203915], [12.610687, 1.543, 0.018963], [1.100927, 1.543, 4.619484], [4.585795, 1.543, 9.207618], [13.335934, 0.0, 4.576259], [16.819639, 0.0, 9.17455], [5.330046, 0.0, 13.77671], [5.900454, 1.543, 4.572714], [9.386191, 1.543, 9.17248], [12.831566, 1.543, 13.786628], [15.011955, 0.0, 1.723743], [3.499159, 0.0, 6.325216], [6.981512, -0.0, 10.920725], [7.463903, 1.543, 1.733962], [10.942866, 1.543, 6.333728], [14.4204, 1.543, 10.922243], [3.509257, 0.0, 2.844395], [6.994734, 0.0, 7.451606], [10.466324, -0.0, 12.045182], [10.926886, 1.543, 2.880255], [14.411129, 1.543, 7.479866], [2.946422, 1.543, 12.05663], [13.8132, -0.0, 14.809191], [17.291363, 0.0, 19.424809], [5.774608, 0.0, 24.056401], [6.319897, 1.543, 14.799548], [9.793536, 1.543, 19.424809], [13.262321, 1.543, 24.067458], [8.770192, 0.0, 14.786307], [12.243509, 0.0, 19.413641], [15.721579, 0.0, 24.042072], [16.258805, 1.543, 14.794729], [4.745682, 1.543, 19.413641], [8.225541, 1.543, 24.048018], [3.813273, -0.0, 15.008631], [7.290659, 0.0, 19.631934], [10.76402, 0.0, 24.256281], [11.310628, 1.543, 15.00826], [14.788486, 1.543, 19.631934], [18.266512, 1.543, 24.265655], [5.566291, -0.0, 17.202572], [9.040506, 0.0, 21.830436], [12.457356, -0.0, 26.48471], [13.062484, 1.543, 17.20539], [16.538333, 1.543, 21.830436], [20.023015, 1.543, 26.462596], [15.610314, -0.0, 17.423054], [19.08331, 0.0, 22.048729], [7.587679, 0.0, 26.668325], [8.112099, 1.543, 17.419112], [11.585483, 1.543, 22.048729], [15.02798, 1.543, 26.6758], [10.56015, -0.0, 17.410556], [14.035456, 0.0, 22.037561], [17.498938, -0.0, 26.669054], [18.058394, 1.543, 17.410189], [6.537629, 1.543, 22.037561], [10.061246, 1.543, 26.673788], [15.561659, -0.0, 13.814114], [4.049591, 0.0, 18.434277], [7.528239, 0.0, 23.067726], [8.074735, 1.543, 13.809363], [11.547418, 1.543, 18.434277], [15.0218, 1.543, 23.071427], [8.806231, -0.0, 18.400913], [12.281573, 0.0, 23.028093], [15.734731, -0.0, 27.65195], [16.305983, 1.543, 18.401902], [19.779401, 1.543, 23.028093], [8.296976, 1.543, 27.639145], [10.447109, -0.0, 15.545584], [13.92332, 0.0, 20.169465], [17.399708, 0.0, 24.799494], [17.941344, 1.543, 15.543481], [6.425494, 1.543, 20.169465], [9.907057, 1.543, 24.806066], [13.930002, -0.0, 16.6744], [17.403498, 0.0, 21.292905], [5.894944, 0.0, 25.924795], [6.431206, 1.543, 16.667368], [9.905671, 1.543, 21.292905], [13.334442, 1.543, 25.942019]]}}, "run_times": ["r²SCAN relaxation of a strained layer in the DFT code, 2 runs (20 atoms): 28 to 34 s each on 16 vCPUs (AMD EPYC, Intel Xeon).", "r²SCAN bands and permittivity of a strained layer in the DFT code, 2 runs (20 atoms): 43 to 109 s each on 16 vCPUs (AMD EPYC, Intel Xeon).", "r²SCAN, HSE06, dielectric-dependent hybrid and spin–orbit levels of a strained layer in the DFT code, 2 runs (20 atoms): 33 to 65 s each on 16 vCPUs (AMD EPYC).", "r²SCAN relaxation of the superlattice (120 atoms): 67 s on 16 vCPUs (AMD EPYC)."]}